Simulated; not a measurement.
{"series": "Ru(CH2CHCH2)2(cod)* + O* → Ru(cyclo[CCH2CH2CHCHCH2CH2CH])(CH2CHCH2)2* + OH* (cod is 1,5-cyclooctadiene, C8H12) on Ru(0001)", "what_changes": "the layer that covers the face", "about": "These values are gathered from the members' own records, and the series may have further members that aren't given here. A pair of members is compared in the methods that have both. The methods disagree on it if two put it in opposite orders, each by more than any stated margin, and it's otherwise too close to tell if one is within that margin. Signs are counted likewise. A percentage is null where the mean size is within the margin. Agreement between methods doesn't show that they're right.", "quantities": [{"quantity": "the top above the reactants, in eV", "methods_and_checks": ["Plane-wave PAW DFT. rev-vdW-DF2 made the structures and vibrations, from starts that learned potentials proposed, and r²SCAN+rVV10, optB88-vdW and RPBE are single points on those structures. optB88-vdW is close kin to rev-vdW-DF2, so their agreement shows little. RPBE has no dispersion, so it binds large fragments too weakly, to the slab and to each other. A star marks what is adsorbed. Energies are electronic, with no zero-point energy unless they say so. PET-MAD ran with D3 dispersion. A covered cell keeps its whole layer, and no barrier to getting through that is counted. Against 15 barriers of small molecules on Ru, Rh, Ir and NiAl, derived from measurements (three are those of functionals that match molecular beams, one of them RPBE), the mean absolute error was 0.41 eV (46% of the mean size) in rev-vdW-DF2, 0.50 (55%) in r²SCAN+rVV10, 0.35 (39%) in optB88-vdW and 0.16 (18%) in RPBE. On average rev-vdW-DF2 put the 7 from the gas 0.56 eV (77%) too low, the 5 splittings on the surface 0.29 eV (31%) too low and the 3 recombinations 0.28 eV (22%) too high. In rev-vdW-DF2, 29 differences between them of over 0.2 eV (0.87 on average) were 58% off, and 86% had the right sign. So rev-vdW-DF2 missed our pass mark (0.2 eV and 25%, with differences under 50% off and 85% right in sign). RPBE met it. Trends between faces are barely tested. No measured case had a halogen, a precursor or a large ligand, or was on Mo or a silicide. That check is of clean faces. Among spectators only two values were checked, water's binding among O on Ru and CO's barrier to burning among O on Rh (with 0.44 of a layer, against the measured 0.5), and the mean absolute error was 0.18 eV (20% of the mean size) in rev-vdW-DF2, 0.33 (37%) in r²SCAN+rVV10, 0.18 (21%) in optB88-vdW and 0.27 (30%) in RPBE. These are too few for a pass."], "members": [{"member": "none", "rev-vdW-DF2": 1.41, "r²SCAN+rVV10": 1.45, "optB88-vdW": 1.46, "RPBE": 1.86}, {"member": "O*, 12 in the cell, or 7.5 a nm²", "note": "Its own record lists doubts.", "rev-vdW-DF2": 1.93, "r²SCAN+rVV10": 1.91, "optB88-vdW": 2.04, "RPBE": 2.72}], "agreement": {"margin": 0.05, "all methods but RPBE": {"on_each_member's_sign": {"agree": 2, "disagree": 0}, "on_each_pair's_order": {"agree": 1, "disagree": 0}}, "all methods": {"on_each_member's_sign": {"agree": 2, "disagree": 0}, "on_each_pair's_order": {"agree": 1, "disagree": 0}}, "r²SCAN+rVV10 against rev-vdW-DF2": {"on_each_member's_sign": {"agree": 2, "disagree": 0}, "on_each_pair's_order": {"agree": 1, "disagree": 0}, "mean_difference": 0.01, "mean_absolute_difference_as_percent_of_the_mean_size": 1.8, "mean_absolute_difference_in_changes_between_members_as_percent_of_their_mean_size": 11.5}, "optB88-vdW against rev-vdW-DF2": {"on_each_member's_sign": {"agree": 2, "disagree": 0}, "on_each_pair's_order": {"agree": 1, "disagree": 0}, "mean_difference": 0.08, "mean_absolute_difference_as_percent_of_the_mean_size": 4.8, "mean_absolute_difference_in_changes_between_members_as_percent_of_their_mean_size": 11.5}, "RPBE against rev-vdW-DF2": {"on_each_member's_sign": {"agree": 2, "disagree": 0}, "on_each_pair's_order": {"agree": 1, "disagree": 0}, "mean_difference": 0.62, "mean_absolute_difference_as_percent_of_the_mean_size": 37.1, "mean_absolute_difference_in_changes_between_members_as_percent_of_their_mean_size": 65.4}}}]}